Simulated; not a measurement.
{"formula": "Mg8ZnN6", "space_group": "P6_3/mcm", "property": "spin–orbit splittings at the band edges", "method": {"name": "r²SCAN with spin–orbit coupling", "program": "dft", "known_error": "In our tests on 11 semiconductors with no atom heavier than tellurium, r²SCAN's split-off energies were typically 5% under the measured ones (in Carrier and Wei, arXiv:cond-mat/0403409), while its gaps are usually too narrow, and its spin splittings have had only one test against measurement (Sakano et al., arXiv:1205.3005)."}, "notes": ["The bands, and so the gap, were made self-consistent with spin–orbit coupling, with no atom moved.", "The crystal has an inversion, which with time reversal keeps every level twofold, so no band's spins are split.", "The remaining notes are on the crystal's structure and ground state.", "The gap in r²SCAN is typically 20 to 30% too narrow, by our tests."], "values": {"r²SCAN_gap_without_the_coupling_eV": 1.53, "r²SCAN_gap_with_the_coupling_eV": 1.52, "valence_top_at": "Γ", "conduction_bottom_at": "Γ", "valence_spin_splitting_meV": 0, "valence_spin_splitting_coefficient_α_eV_Å": 0, "conduction_spin_splitting_meV": 0, "conduction_spin_splitting_coefficient_α_eV_Å": 0}, "structure": {"cell": {"a": 5.941, "c": 12.168}, "sites": [["Mg", "4c", "1/3", "2/3", 0.25], ["Mg", "12k", 0.3288, 0, 0.0796], ["Zn", "2a", 0, 0, 0.25], ["N", "2b", 0, 0, 0], ["N", "4d", "1/3", "2/3", 0], ["N", "6g", 0.3304, 0, 0.25]], "relaxed_in": "r²SCAN", "starting_structure": "a calculated one from the Alexandria database"}, "ground_state": {"method": "r²SCAN", "program": "dft", "energy_above_hull_meV_per_atom": 51, "magnetic_order": "none"}, "notes_on_the_results": {"notes": ["Without the coupling, neither edge is a threefold level that lies clear of the other bands, so no split-off energy is given."]}, "run_times": {"this_property": ["r²SCAN+SOC single point with band energies (30 atoms, 32 k-points, with a search for the band edges over many further k-points): 19 s on 16 vCPUs (AMD EPYC)."]}}